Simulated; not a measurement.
{"formula": "Ba2YCu2CoO7", "space_group": "Pmmm", "property": "electric field gradients and quadrupole couplings", "method": {"name": "r²SCAN+U (U = 3 eV on Cu and 2.3 eV on Co)", "program": "dft", "known_error": "In our tests on 74 crystals, none a known magnet or with a U, 83 quadrupole couplings lay typically 10% from the measured ones, but small ones can be far off, and in four salts with nearly degenerate d orbitals Fe's Mössbauer splittings were mostly 1.6 to 3 times too large."}, "notes": ["The gradients are for atoms at rest. Vzz is the tensor's principal value of largest size. A coupling is the size of eQVzz/h, for the isotope's tabulated quadrupole moment Q (Stone, IAEA, INDC(NDS)-0833, 2021). A site's number counts its element's sites in the structure's order.", "The gradients are those of the magnetic state, whose order, uneven filling of the orbitals or slight distortion can give a site a gradient or an asymmetry that the structure's symmetry forbids. Where it makes a site's atoms differ, the largest is given. An NQR line leaves out the hyperfine field of that order, which would split it.", "The remaining notes are on the crystal's structure and ground state.", "In our tests on ten oxides and oxychlorides of divalent Cu, the gap in r²SCAN with a U missed measured ones by 0.4 eV on average, and was from 1.0 too narrow to 0.4 too wide.", "r²SCAN+U can choose the wrong magnetic order, or give one to a crystal that really has none.", "Where Cu is beyond divalent, the gap and the moments can be false: r²SCAN with a U gave both to LaCuO₃, whose films are paramagnetic metals (Wang et al., arXiv:2504.07369, 2025)."], "caution": "Some of these results are doubtful; see the notes after them.", "structure": {"cell": {"a": 3.852, "b": 3.868, "c": 11.702}, "sites": [["Ba", "2q", 0, 0, 0.3117], ["Y", "1a", 0, 0, 0], ["Cu", "2t", 0.5, 0.5, 0.1388], ["Co", "1h", 0.5, 0.5, 0.5], ["O", "1d", 0.5, 0, 0.5], ["O", "2r", 0, 0.5, 0.1223], ["O", "2s", 0.5, 0, 0.1216], ["O", "2t", 0.5, 0.5, 0.3466]], "relaxed_in": "r²SCAN+U (U = 3 eV on Cu and 2.3 eV on Co)", "starting_structure": "a calculated one from the Materials Project"}, "values": {"sites": {"Ba": {"Vzz_1e21_V_per_m2": -7.98, "asymmetry": 0.75, "isotope": "137Ba", "quadrupole_coupling_size_MHz": 45.5, "highest_NQR_line_MHz": 24.8}, "Y": {"Vzz_1e21_V_per_m2": -1.75, "asymmetry": 0.76}, "Cu": {"Vzz_1e21_V_per_m2": -8.06, "asymmetry": 0.02, "Vzz_axis": "along c", "isotope": "63Cu", "quadrupole_coupling_size_MHz": 42.9, "highest_NQR_line_MHz": 21.4}, "Co": {"Vzz_1e21_V_per_m2": -11.9, "asymmetry": 0.64, "isotope": "59Co", "quadrupole_coupling_size_MHz": 120, "highest_NQR_line_MHz": 24.7}, "O1": {"Vzz_1e21_V_per_m2": 14.6, "asymmetry": 0.67, "isotope": "17O", "quadrupole_coupling_size_MHz": 9.06, "highest_NQR_line_MHz": 2.53}, "O2": {"Vzz_1e21_V_per_m2": 9.91, "asymmetry": 0.26, "isotope": "17O", "quadrupole_coupling_size_MHz": 6.13, "highest_NQR_line_MHz": 1.82}, "O3": {"Vzz_1e21_V_per_m2": 10.0, "asymmetry": 0.25, "isotope": "17O", "quadrupole_coupling_size_MHz": 6.19, "highest_NQR_line_MHz": 1.84}, "O4": {"Vzz_1e21_V_per_m2": 8.52, "asymmetry": 0.82, "isotope": "17O", "quadrupole_coupling_size_MHz": 5.27, "highest_NQR_line_MHz": 1.44}}}, "ground_state": {"method": "r²SCAN+U", "program": "dft", "energy_above_hull_meV_per_atom": 24, "magnetic_order": "antiferromagnetic"}, "notes_on_the_results": {"notes": ["By Löwdin's projections, Cu's d orbitals hold 9.32 electrons, and dxy + dx²−y² − (dxz + dyz)/2 − dz² is −0.54, with z along the axis of Vzz. These counts move charge from anions to cations, so they compare only between sites with like neighbours, and to about 0.03 electron. A positive imbalance makes Vzz more positive, but uneven p orbitals, which aren't counted, often outweigh it.", "Where the asymmetry is near 1, Vzz's sign and axis say little.", "The remaining notes are on the crystal's structure and ground state.", "The electrons with a U may settle in several states, and this is the lowest that a search found in this cell."]}, "run_times": {"this_property": ["r²SCAN+U single point with electric field gradients (26 atoms, 128 k-points, spin-polarised): 57 s on 16 vCPUs (AMD EPYC).", "r²SCAN+U single point (26 atoms, 128 k-points, spin-polarised): 56 s on 16 vCPUs (AMD EPYC).", "Together these used 30 vCPU-minutes."]}}